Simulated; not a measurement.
{"formula": "Hf3Fe2Ru", "space_group": "P4/mmm", "property": "Bader charges", "method": {"name": "r²SCAN, with Bader's analysis of the density", "program": "our DFT code", "known_error": "In our tests on over 100 crystals, our DFT code's and VASP's mean charges of an element differed by 0.01 e in the median, and by about 0.3 e at most, in perchlorates, where our DFT code's match a calculation with all the electrons."}, "notes": ["Sites are numbered by element in the order of the structure's list, and are given only where an element's atoms differ by 0.05 e or more.", "A Bader charge is not an oxidation state: in a salt it's usually smaller, and in an alloy it also counts how the atoms share the space.", "Our own script averages the atoms' charges, and gives any maximum of the density on a bond between two like atoms of a non-metal or metalloid to those atoms.", "Electrons between the atoms, as in an electride, count as an atom's unless the density has a maximum there.", "The values leave out spin–orbit coupling.", "The remaining notes are on the crystal's structure and ground state.", "r²SCAN puts the magnetic metals Cr, Fe and Co too low in energy beside many of their compounds, so one that has been made can seem unstable, most of all where that element is among its competing phases.", "r²SCAN can give a metal moments that are too large, or that the real one lacks, and can choose the wrong order."], "values": {"mean_charges_e": {"Hf": 1.37, "Fe": -1.25, "Ru": -1.61}, "charges_of_unlike_sites_e": {"Hf1": 1.28, "Hf2": 1.42}, "mean_basin_volumes_Å3": {"Hf": 13.6, "Fe": 17.1, "Ru": 20.7}}, "structure": {"cell": {"a": 3.183, "c": 9.449}, "sites": [["Hf", "1a", 0, 0, 0], ["Hf", "2g", 0, 0, 0.3271], ["Fe", "2h", 0.5, 0.5, 0.1645], ["Ru", "1d", 0.5, 0.5, 0.5]], "relaxed_in": "r²SCAN", "starting_structure": "a calculated one from the Alexandria database"}, "ground_state": {"method": "r²SCAN", "program": "our DFT code", "energy_above_hull_meV_per_atom": 42, "magnetic_order": "antiferromagnetic"}, "run_times": {"this_property": ["Our DFT code, r²SCAN single point with Bader charges (6 atoms, 968 k-points, spin-polarised): 2.3 min on 4 vCPUs (AMD EPYC)."]}}